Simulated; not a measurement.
{"formula": "TaNbVRu", "space_group": "F-43m", "property": "Bader charges", "method": {"name": "r²SCAN, with Bader's analysis of the density", "program": "our DFT code", "known_error": "In our tests on over 100 crystals, our DFT code's and VASP's mean charges of an element differed by 0.01 e in the median, and by about 0.3 e at most, in perchlorates, where our DFT code's match a calculation with all the electrons."}, "notes": ["A Bader charge is not an oxidation state: in a salt it's usually smaller, and in an alloy it also counts how the atoms share the space.", "Our own script averages the atoms' charges, and gives any maximum of the density on a bond between two like atoms of a non-metal or metalloid to those atoms.", "Electrons between the atoms, as in an electride, count as an atom's unless the density has a maximum there.", "The values leave out spin–orbit coupling.", "The remaining notes are on the crystal's structure and ground state.", "r²SCAN can give a metal moments that are too large, or that the real one lacks, and can choose the wrong order."], "structure": {"cell": {"a": 6.301}, "sites": [["Ta", "4a", 0, 0, 0], ["Nb", "4b", 0.5, 0.5, 0.5], ["V", "4c", 0.25, 0.25, 0.25], ["Ru", "4d", 0.75, 0.75, 0.75]], "relaxed_in": "r²SCAN", "starting_structure": "a calculated one from the Alexandria database"}, "values": {"mean_charges_e": {"Ta": 0.56, "Nb": 0.72, "V": 0.36, "Ru": -1.64}, "mean_basin_volumes_Å3": {"Ta": 15.8, "Nb": 14.6, "V": 12.1, "Ru": 20.0}}, "ground_state": {"method": "r²SCAN", "program": "our DFT code", "energy_above_hull_meV_per_atom": 39, "magnetic_order": "ferromagnetic"}, "run_times": {"this_property": ["Our DFT code, r²SCAN single point with Bader charges (4 atoms, 3,456 k-points, spin-polarised): 54 s on 4 vCPUs (AMD EPYC)."]}}